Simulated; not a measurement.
{"formula": "Ag2ZnSnCl6", "space_group": "R3", "property": "relaxed structure and formation energy", "method": {"name": "r²SCAN", "program": "dft", "known_error": "On oxides and halides in our tests, it missed measured formation enthalpies by 0.07 eV per atom and volumes by 1% on average. Its competing phases and elements may have used any of our builds. Put on one zero, their energies agreed within 0.13 meV per atom in nine of ten, but about one magnetic run in fifty ended in another state."}, "notes": ["A learned potential took the relaxation's first steps, and DFT finished it. No distortion of lower symmetry was looked for, except any that an order of spins or orbitals brings, so the crystal may be unstable against one.", "The values with spin–orbit coupling rest on a further run, with no atom moved. All the others leave it out.", "The hull is built from a list of measured and predicted phases of these elements, in the same method. Most of those were relaxed by a learned potential and then loosely by DFT, which in a few left the potential's cell as it was.", "In our tests the cohesive energies of 22 transition metals missed by 0.4 eV per atom on average, and a compound carries its elements' errors in proportion.", "A label such as Ag1 counts that element's sites, in the structure's order.", "The formation energy is relative to fcc Ag, hcp Zn, grey Sn and Cl₂ molecules.", "Our list of phases has no other structure of this formula, so none was compared.", "r²SCAN puts Cu's and Ag's filled d levels too high, so such a compound's gap is typically 1 to 2 eV too narrow, and can close."], "structure": {"cell": {"a": 6.77, "c": 18.294}, "sites": [["Ag", "3a", 0, 0, 0], ["Ag", "3a", 0, 0, 0.4845], ["Zn", "3a", 0, 0, 0.6924], ["Sn", "3a", 0, 0, 0.1976], ["Cl", "9b", 0.0196, 0.37, 0.4281], ["Cl", "9b", 0.0432, 0.6693, 0.2718]], "relaxed_in": "r²SCAN", "before_relaxation": {"source": "a calculated one from the Alexandria database", "space_group": "R3", "cell": {"a": 6.843, "c": 18.436}, "sites": [["Ag", "3a", 0, 0, 0], ["Ag", "3a", 0, 0, 0.485], ["Zn", "3a", 0, 0, 0.6952], ["Sn", "3a", 0, 0, 0.1997], ["Cl", "9b", 0.0172, 0.3701, 0.4313], ["Cl", "9b", 0.0445, 0.671, 0.2747]]}}, "values": {"formation_energy_eV_per_atom": -0.961, "energy_above_hull_meV_per_atom": 53, "cohesive_energy_eV_per_atom": 2.79, "band_gap_eV": 3.01, "gap_is_direct": false, "least_direct_gap_eV": 3.28, "density_g_per_cm3": 4.2, "volume_Å3_per_atom": 24.21, "magnetic_order": "none", "formation_energy_with_spin_orbit_eV_per_atom": -0.955, "band_gap_with_spin_orbit_eV": 2.97, "least_direct_gap_with_spin_orbit_eV": 3.23, "dimensions_of_bonding": 3, "is_polar": true, "nearest_neighbours_Å": {"Zn–Cl": 2.42, "Ag–Cl": 2.65, "Sn–Cl": 2.76}, "neighbours": {"Ag1": "6 Cl (3 at 2.67 and 3 at 2.86 Å) [AgCl₆ octahedron, angles 77 to 104°]", "Ag2": "6 Cl (3 at 2.65 and 3 at 2.96 Å) [AgCl₆ octahedron, uneven bonds, angles 70 to 106°]", "Zn": "6 Cl (3 at 2.42 and 3 at 2.54 Å) [ZnCl₆ octahedron, angles 85 to 95°]", "Sn": "6 Cl (3 at 2.76 and 3 at 2.95 Å) [SnCl₆ octahedron, angles 84 to 98°]", "Cl1": "1 Zn at 2.42 Å, 2 Ag at 2.65 and 2.86 Å and 1 Sn at 2.95 Å", "Cl2": "1 Zn at 2.54 Å, 2 Ag at 2.67 and 2.96 Å and 1 Sn at 2.76 Å"}, "shortest_distances_of_other_pairs_Å": {"Ag–Sn": 3.62, "Ag–Zn": 3.8}, "lowest_mixture_of_other_formulas": [{"formula": "AgCl", "space_group": "Fm-3m", "share_of_atoms": 0.4, "formation_energy_eV_per_atom": -0.642, "structure_is_from": "the Materials Project"}, {"formula": "SnCl2", "space_group": "Pnma", "share_of_atoms": 0.3, "formation_energy_eV_per_atom": -1.143, "structure_is_from": "the Materials Project"}, {"formula": "ZnCl2", "space_group": "I-42d", "share_of_atoms": 0.3, "formation_energy_eV_per_atom": -1.381, "structure_is_from": "the Materials Project"}], "energy_above_that_mixture_meV_per_atom": 53}, "notes_on_the_results": {"notes": ["Through its 6 Cl, Ag1 shares a face with 1 Sn, edges with 3 Zn, and corners with 6 Ag (Ag–Cl–Ag 121 to 131°) and 3 Sn. Through its 6 Cl, Ag2 shares a face with 1 Zn, edges with 3 Sn, and corners with 6 Ag (Ag–Cl–Ag 121 to 131°) and 3 Zn. Through its 6 Cl, Zn shares a face with 1 Ag, edges with 3 Ag, and corners with 3 Ag and 6 Sn. Through its 6 Cl, Sn shares a face with 1 Ag, edges with 3 Ag, and corners with 3 Ag and 6 Zn.", "No moments survive from a start with parallel spins.", "The band gap is indirect, from the zone-boundary point k = (0, 0.5, 1) to the zone-boundary point k = (0.5, 0, 0.5). The least direct gap lies at the zone-boundary point k = (0.5, 0, 0.5). Here k is in the reciprocal axes of the conventional cell."]}, "run_times": {"relaxation_and_ground_state": ["The learned potential PET-MAD, first guess at the structure, which DFT may not use (10 atoms): 11 s on 4 vCPUs (AMD EPYC).", "r²SCAN single point, 2 runs (10 atoms): 7 s (3×3×3 k-mesh) and 15 s (50 k-points, spin-polarised) on 4 vCPUs (Intel Xeon).", "r²SCAN relaxation (10 atoms, 50 k-points, 8 steps): 24 s on 4 vCPUs (Intel Xeon).", "r²SCAN relaxation (10 atoms, 196 k-points, 2 steps): 10 s on 16 vCPUs (Intel Xeon).", "r²SCAN single point with band energies, 2 runs (10 atoms, 50 k-points): 9 s (bands at 14 k-points) and 19 s (bands at 41 k-points) on 4 vCPUs (Intel Xeon).", "r²SCAN+SOC single point with band energies (10 atoms, 3×3×3 k-mesh, bands at 9 k-points): 12 s on 16 vCPUs (Intel Xeon).", "Together these used 12 vCPU-minutes."]}}